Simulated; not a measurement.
{"material": "Cu₃Au(111) on LaOBr(001) (matlockite structure)", "family": "metal films on oxides and halides", "design": {"metal": "Cu3Au(111)", "substrate": "LaOBr(001)"}, "interface": "Cu₃Au(111) on LaOBr(001) (matlockite structure)", "metal_structure": "L1₂", "model": "A clean film on a clean face, at 0 K. It is strained to a common cell with at least six of its atoms to a layer, and never to a smaller one or a multiple of that, even where the two lattices match, so it usually meets the face at many different sites. The work of adhesion is the work to part them, or twice the metal's surface energy if that is less. The contact angle follows from it by the Young–Dupré equation.", "method": "r²SCAN+rVV10 with PAW at 450 eV, in the DFT code. The learned potential PET-MAD searched for the face's reconstruction and the film's placing, and DFT relaxed the lowest that it found, with the ceramic's lower half held and the film's outer layers rigid. There is no dipole correction. Each material's crystal and surface energy, and an insulator's band edges, were calculated once beforehand, and aren't among this design's timed runs.", "check_against_measurements": {"summary": "The work of adhesion was compared with published wetting, mostly read at second hand (Harding 1970, Ogino 1973, Li 1992, Gladkikh 2015, and others). Nearly all is of liquid drops, whose works were divided by 0.78, the median ratio of the liquids' measured tensions to the calculated surface energies. On 46 pairs, changes were 0.73 J/m² off, against 0.84 for predicting none, but changes of substrate alone were no better than predicting none, and Fe, Co and Ni on silica came out about 1 J/m² too low. So the least change is supported only for a change of metal. A single contact angle, fitted to all pairs, does better, at 0.60. Pairs that reacted in the laboratory were left out, though some are allowed here, such as Ti on MgO. The angle was not scored, and the height and the barrier are unchecked. Three pairs that were found later, on Y₂O₃ and BaTiO₃, were missed by 0.4 to 0.6 J/m², and leave those figures nearly as they are. Only 16 of the listed crystals were compared, so the rest are unchecked, as are films of Sb, Bi and compounds.", "properties": {"work of adhesion": {"bar": "missed, with an error in a change of 0.73 J/m² where at most 0.45 was allowed, and 73% of signs right where 80% were needed", "least_change_taken_as_resolved": "0.8 J/m²"}}, "failed": {"a work of adhesion's change between two substrates": "an error in a change of 0.68 J/m², against a bar of 0.45 and 0.60 for predicting no change"}}, "warnings": ["To fit the cell, the film is strained by over 7% in one direction, far more than a thick film would hold. The work to part is that strained film's, while the metal's surface energy, which sets the contact angle and caps the work of adhesion, is the unstrained one.", "The film is perfectly ordered, and none of its elements is let gather at a face. Its contact angle is only formal."], "work_of_adhesion_J_per_m2": 0.4, "work_to_part_J_per_m2": 0.4, "work_to_part_before_sides_relax_J_per_m2": 0.41, "work_to_part_by_PET_MAD_J_per_m2": 0.13, "given_back_as_sides_relax_J_per_m2": {"film": 0.0, "ceramic": 0.01}, "contact_angle_degrees": 139, "metal_surface_energy_J_per_m2": 1.63, "ceramic_surface_energy_mean_of_both_faces_J_per_m2": 0.23, "first_layer_above_highest_ceramic_atom_angstrom": 2.95, "first_layer_to_nearest_ceramic_atom": {"Au–Br": {"least_angstrom": 3.63, "mean_angstrom": 3.78, "film_atoms": 3, "film_atoms_near_the_least": 2, "near_means_within_angstrom": 0.35}, "Au–La": {"least_angstrom": 4.4, "mean_angstrom": 4.56, "film_atoms": 3, "film_atoms_near_the_least": 3, "near_means_within_angstrom": 0.35}, "Au–O": {"least_angstrom": 5.66, "mean_angstrom": 5.76, "film_atoms": 3, "film_atoms_near_the_least": 3, "near_means_within_angstrom": 0.35}, "Cu–Br": {"least_angstrom": 3.02, "mean_angstrom": 3.44, "film_atoms": 9, "film_atoms_near_the_least": 4, "near_means_within_angstrom": 0.35}, "Cu–La": {"least_angstrom": 4.57, "mean_angstrom": 4.95, "film_atoms": 9, "film_atoms_near_the_least": 3, "near_means_within_angstrom": 0.35}, "Cu–O": {"least_angstrom": 5.73, "mean_angstrom": 5.84, "film_atoms": 9, "film_atoms_near_the_least": 8, "near_means_within_angstrom": 0.35}}, "in_the_top_angstrom_of_a_cell_of_the_bare_face": "1 Br", "area_angstrom2": 68.7, "film_principal_strains": [0.0513, -0.0896], "angle_as_laid_between_film_shortest_in_plane_bond_and_face_shortest_repeat_degrees": 0.0, "k_mesh": [4, 3, 1], "electron_barrier_with_HSE06_edges_eV": 1.8, "ceramic_HSE06_gap_on_its_mesh_eV": 5.18, "barrier_range_over_the_middle_atoms_eV": 0.07, "barrier_definition": "The bulk's HSE06 conduction edge, lined up on the electrostatic potential at the slab's middle atoms, less the slab's r²SCAN+rVV10 Fermi level. The range is the span of those atoms' line-ups. That span is between single sites of a thin, relaxed slab, and isn't the mean's error. In 173 test designs the innermost atoms alone moved the mean by at most about 0.25 eV.", "bulk_HSE06_and_r2SCAN_edges_seconds_on_16_CPUs": 27, "crystals": ["LaOBr is indexed in P4/nmm, with a = 4.143 Å, c = 7.410 Å, as DFT relaxed it. It started from the Crystallography Open Database's entry 1530049, which PET-MAD relaxed first.", "Cu₃Au is indexed in Pm-3m, with a = 3.716 Å, as DFT relaxed it. It started from the Crystallography Open Database's entry 9013496, which PET-MAD relaxed first."], "structure_relaxed_by_PET_MAD": {"cell_angstrom": [[-8.287, 0.0, 0.0], [-4.143, -8.287, 0.0], [0.0, 0.0, 33.415]], "elements": ["Br", "Br", "Br", "Br", "La", "La", "La", "La", "O", "O", "O", "O", "O", "O", "O", "O", "La", "La", "La", "La", "Br", "Br", "Br", "Br", "Br", "Br", "Br", "Br", "La", "La", "La", "La", "O", "O", "O", "O", "O", "O", "O", "O", "La", "La", "La", "La", "Br", "Br", "Br", "Br", "Cu", "Cu", "Cu", "Cu", "Cu", "Cu", "Cu", "Cu", "Cu", "Au", "Au", "Au", "Cu", "Cu", "Cu", "Cu", "Cu", "Cu", "Cu", "Cu", "Cu", "Au", "Au", "Au", "Cu", "Cu", "Cu", "Cu", "Cu", "Cu", "Cu", "Cu", "Cu", "Au", "Au", "Au", "Cu", "Cu", "Cu", "Cu", "Cu", "Cu", "Cu", "Cu", "Cu", "Au", "Au", "Au"], "positions_angstrom": [[-6.217, -4.145, 5.5], [-2.073, -4.145, 5.5], [-2.073, -0.002, 5.5], [-6.217, -0.002, 5.5], [-8.289, -2.074, 7.087], [-4.145, -2.074, 7.087], [-8.289, -6.217, 7.087], [-4.145, -6.217, 7.087], [-8.289, -4.145, 8.278], [-4.146, -4.145, 8.278], [-4.146, -0.002, 8.278], [-0.002, -0.002, 8.278], [-6.217, -2.073, 8.278], [-2.074, -2.073, 8.278], [-6.217, -6.217, 8.278], [-10.361, -6.217, 8.278], [-6.217, -4.145, 9.472], [-2.074, -4.145, 9.472], [-2.074, -0.002, 9.472], [-6.217, -0.002, 9.472], [-8.287, -2.072, 10.97], [-4.143, -2.072, 10.97], [-8.287, -6.215, 10.97], [-4.143, -6.215, 10.97], [-6.197, -4.144, 13.096], [-2.053, -4.147, 13.096], [-2.054, -0.002, 13.094], [-6.197, -0.002, 13.095], [-8.26, -2.08, 14.575], [-4.115, -2.079, 14.574], [-8.258, -6.213, 14.574], [-4.117, -6.211, 14.575], [-8.255, -4.146, 15.824], [-4.111, -4.144, 15.824], [-4.113, -0.002, 15.785], [0.033, -0.002, 15.775], [-6.18, -2.083, 15.804], [-2.039, -2.086, 15.798], [-6.184, -6.208, 15.797], [-10.323, -6.209, 15.803], [-6.184, -4.145, 16.993], [-2.042, -4.145, 16.994], [-2.039, -0.002, 16.966], [-6.184, -0.002, 16.956], [-8.262, -2.005, 18.565], [-4.076, -2.027, 18.588], [-8.219, -6.268, 18.586], [-4.122, -6.284, 18.56], [-12.387, -4.249, 21.519], [-16.527, -6.981, 21.367], [-8.24, -1.486, 21.388], [-14.461, -5.533, 21.476], [-14.446, -0.023, 21.464], [-10.318, -2.802, 21.475], [-12.384, -6.848, 21.392], [-12.384, -1.353, 21.366], [-16.531, -4.086, 21.519], [-14.414, -2.821, 21.33], [-10.27, -5.516, 21.337], [-10.272, -0.023, 21.317], [-13.959, -1.405, 23.559], [-9.815, -4.174, 23.598], [-13.952, -6.936, 23.57], [-16.016, -2.767, 23.613], [-11.872, -5.562, 23.615], [-11.89, -0.022, 23.546], [-13.959, -4.154, 23.597], [-18.101, -6.927, 23.564], [-9.809, -1.394, 23.57], [-7.745, -0.022, 23.57], [-11.884, -2.761, 23.607], [-16.027, -5.568, 23.607], [-15.504, -4.163, 25.77], [-11.36, -6.926, 25.77], [-11.36, -1.401, 25.77], [-13.432, -2.782, 25.77], [-17.576, -5.544, 25.77], [-9.289, -0.02, 25.77], [-15.504, -1.401, 25.77], [-11.36, -4.163, 25.77], [-15.504, -6.925, 25.77], [-13.432, -5.544, 25.77], [-13.432, -0.02, 25.77], [-9.289, -2.782, 25.77], [-12.742, -4.163, 27.915], [-16.885, -6.926, 27.915], [-8.598, -1.401, 27.915], [-14.813, -5.544, 27.915], [-14.813, -0.02, 27.915], [-10.67, -2.782, 27.915], [-12.742, -6.926, 27.915], [-12.742, -1.401, 27.915], [-16.885, -4.163, 27.915], [-14.813, -2.782, 27.915], [-10.67, -5.544, 27.915], [-10.67, -0.02, 27.915]]}, "structure_relaxed_by_DFT": {"cell_angstrom": [[-8.287, 0.0, 0.0], [-4.143, -8.287, 0.0], [0.0, 0.0, 33.415]], "elements": ["Br", "Br", "Br", "Br", "La", "La", "La", "La", "O", "O", "O", "O", "O", "O", "O", "O", "La", "La", "La", "La", "Br", "Br", "Br", "Br", "Br", "Br", "Br", "Br", "La", "La", "La", "La", "O", "O", "O", "O", "O", "O", "O", "O", "La", "La", "La", "La", "Br", "Br", "Br", "Br", "Cu", "Cu", "Cu", "Cu", "Cu", "Cu", "Cu", "Cu", "Cu", "Au", "Au", "Au", "Cu", "Cu", "Cu", "Cu", "Cu", "Cu", "Cu", "Cu", "Cu", "Au", "Au", "Au", "Cu", "Cu", "Cu", "Cu", "Cu", "Cu", "Cu", "Cu", "Cu", "Au", "Au", "Au", "Cu", "Cu", "Cu", "Cu", "Cu", "Cu", "Cu", "Cu", "Cu", "Au", "Au", "Au"], "positions_angstrom": [[-6.217, -4.145, 5.5], [-2.073, -4.145, 5.5], [-2.073, -0.002, 5.5], [-6.217, -0.002, 5.5], [-8.289, -2.074, 7.087], [-4.145, -2.074, 7.087], [-8.289, -6.217, 7.087], [-4.145, -6.217, 7.087], [-8.289, -4.145, 8.278], [-4.146, -4.145, 8.278], [-4.146, -0.002, 8.278], [-0.002, -0.002, 8.278], [-6.217, -2.073, 8.278], [-2.074, -2.073, 8.278], [-6.217, -6.217, 8.278], [-10.361, -6.217, 8.278], [-6.217, -4.145, 9.472], [-2.074, -4.145, 9.472], [-2.074, -0.002, 9.472], [-6.217, -0.002, 9.472], [-8.287, -2.072, 10.97], [-4.143, -2.072, 10.97], [-8.287, -6.215, 10.97], [-4.143, -6.215, 10.97], [-6.198, -4.143, 13.042], [-2.054, -4.145, 13.042], [-2.055, -0.001, 13.04], [-6.197, -0.001, 13.042], [-8.261, -2.074, 14.536], [-4.115, -2.074, 14.536], [-8.258, -6.215, 14.536], [-4.117, -6.216, 14.536], [-8.258, -4.144, 15.742], [-4.115, -4.145, 15.742], [-4.116, -0.001, 15.732], [0.029, -0.001, 15.724], [-6.184, -2.075, 15.737], [-2.044, -2.076, 15.732], [-6.187, -6.213, 15.732], [-10.328, -6.215, 15.736], [-6.185, -4.144, 16.931], [-2.042, -4.146, 16.93], [-2.042, -0.001, 16.927], [-6.185, -0.001, 16.918], [-8.26, -2.044, 18.455], [-4.087, -2.07, 18.474], [-8.231, -6.221, 18.474], [-4.117, -6.244, 18.453], [-12.438, -4.234, 21.469], [-16.579, -6.992, 21.418], [-8.288, -1.465, 21.421], [-14.503, -5.536, 21.475], [-14.496, -0.018, 21.487], [-10.359, -2.788, 21.476], [-12.432, -6.859, 21.422], [-12.436, -1.332, 21.416], [-16.582, -4.09, 21.469], [-14.465, -2.796, 21.359], [-10.321, -5.53, 21.359], [-10.321, -0.018, 21.327], [-13.982, -1.404, 23.585], [-9.838, -4.165, 23.59], [-13.981, -6.93, 23.577], [-16.046, -2.774, 23.589], [-11.902, -5.551, 23.59], [-11.906, -0.02, 23.565], [-13.981, -4.16, 23.592], [-18.126, -6.921, 23.586], [-9.838, -1.396, 23.578], [-7.771, -0.02, 23.586], [-11.912, -2.774, 23.595], [-16.055, -5.552, 23.595], [-15.493, -4.169, 25.755], [-11.35, -6.931, 25.755], [-11.35, -1.406, 25.755], [-13.422, -2.788, 25.755], [-17.565, -5.55, 25.755], [-9.278, -0.025, 25.755], [-15.493, -1.406, 25.755], [-11.35, -4.169, 25.755], [-15.493, -6.931, 25.755], [-13.422, -5.55, 25.755], [-13.422, -0.025, 25.755], [-9.278, -2.788, 25.755], [-12.731, -4.169, 27.9], [-16.874, -6.931, 27.9], [-8.588, -1.406, 27.9], [-14.803, -5.55, 27.9], [-14.803, -0.025, 27.9], [-10.659, -2.788, 27.9], [-12.731, -6.931, 27.9], [-12.731, -1.406, 27.9], [-16.874, -4.169, 27.9], [-14.803, -2.788, 27.9], [-10.659, -5.55, 27.9], [-10.659, -0.025, 27.9]]}, "run_times": ["search of a film's placings with PET-MAD (96 atoms): 74 s on 16 vCPUs (AMD EPYC).", "r²SCAN+rVV10 relaxation of a slab, 5 runs (48 to 96 atoms): 57 to 428 s each on 16 vCPUs (AMD EPYC, Intel Xeon).", "r²SCAN+rVV10 levels of a slab (96 atoms): 248 s on 16 vCPUs (Intel Xeon)."]}